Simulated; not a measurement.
{"formula": "Y3Au3Sb4", "space_group": "I-43d", "property": "Pockels effect", "method": {"name": "r²SCAN perturbation theory for χ⁽²⁾, the Raman tensors, the Born charges and the vibrations at Γ, in a clamped cell at 0 K and at low optical frequency", "program": "The DFT code, with our own scripts for combining those by Veithen, Gonze and Ghosez's formula", "known_error": "In our tests on three crystals whose gaps in r²SCAN are under 1.5 eV, CdSe's r was 0.9 times the measured one, GaAs's 1.4 times, and CuCl's had the wrong sign."}, "notes": ["r is in Voigt's notation, with x, y and z along a, b and c. Symmetry gives the entries that aren't listed, and all change sign in the inverted crystal.", "Each largest value is over all polarisations of the light and directions of the field. The field's sense, which isn't given, is the one that makes r positive, and its parts' signs follow that.", "A field E changes the refractive index n by −n³rE/2.", "A direction in square brackets is a lattice vector's.", "The values leave out spin–orbit coupling."], "caution": "The crystal's structure or ground state is in some doubt; see the notes after the results.", "structure": {"cell": {"a": 9.908}, "sites": [["Y", "12a", 0.375, 0, 0.25], ["Au", "12b", 0.875, 0, 0.25], ["Sb", "16c", 0.0867, 0.0867, 0.0867]], "relaxed_in": "r²SCAN", "starting_structure": "a measured one from the Crystallography Open Database"}, "values": {"largest_r_pm_per_V": 1.95, "largest_n3r_pm_per_V": 210, "largest_n3r_over_the_permittivity_along_the_field_pm_per_V": 6.82, "of_the_largest_r": {"light_polarised": "along [111]", "field": "along [111]", "electrons_part_pm_per_V": 1.31, "ions_part_pm_per_V": 0.64, "clamped_permittivity_along_the_field": 30.8, "vibrations_that_give_most": [{"frequency_cm-1": 135, "part_pm_per_V": 0.88, "kinetic_energy": "60% on Y and 38% on Sb"}, {"frequency_cm-1": 114, "part_pm_per_V": 0.16, "kinetic_energy": "79% on Y and 11% on Sb"}]}, "r_pm_per_V": {"r41": -1.69}, "electrons_parts_pm_per_V": {"r41": -1.14}, "ions_parts_pm_per_V": {"r41": -0.55}, "refractive_index": 4.757}, "ground_state": {"method": "r²SCAN", "program": "dft", "energy_above_hull_meV_per_atom": 0, "magnetic_order": "none"}, "notes_on_the_results": {"notes": ["The electrons' response keeps r²SCAN's own gap, which is about 0.8 eV on its k-mesh, though a mesh can miss the band edges. The cell is clamped, as above its acoustic resonances, so the part that a piezoelectric strain adds is left out.", "The product n³r is largest for about the same light and field as r.", "The ratio of n³r to the clamped permittivity along the field is largest for about the same light and field as r.", "The remaining notes are on the crystal's structure and ground state.", "Without spin–orbit coupling, a narrow gap in r²SCAN of a compound of Sb, Te, Hg or Tl can be too wide as well as too narrow."]}, "run_times": {"this_property": ["r²SCAN DFPT Raman tensors and χ⁽²⁾ with their ground state (20 atoms, 3×3×3 k-mesh, 5×5×5 k-mesh for the density and further k-points of its own for the field's response): 7.3 min on 16 vCPUs (Intel Xeon).", "r²SCAN DFPT Γ-point phonons, permittivity and Born charges with their ground state (20 atoms, 4×4×4 k-mesh, further k-points of its own for the field's response): 4.9 min on 16 vCPUs (AMD EPYC).", "Together these used 3.3 vCPU-hours."]}}